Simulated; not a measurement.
{"formula": "Li2CdSiO4", "space_group": "Pnma", "property": "refractive index and optical absorption", "method": {"name": "r²SCAN by independent particles, moved to HSE06's gap, without excitons, local fields, phonons or spin–orbit coupling", "program": "dft", "known_error": "In our tests on 54 crystals with direct gaps over 1.2 eV, it missed the refractive index measured below the gap by 3% on average, while Abbe numbers were about a quarter too high, and absorption near the edge was often only half the measured."}, "notes": ["The remaining notes are on the crystal's structure and ground state.", "The gap in r²SCAN is typically 20 to 30% too narrow, by our tests."], "values": {"refractive_index_at_long_wavelengths": 1.7, "electronic_permittivity": 2.9, "refractive_index_at_589_nm": 1.72, "refractive_index_at_589_nm_by_polarisation": {"along a": 1.71, "along b": 1.73, "along c": 1.73}, "birefringence_at_long_wavelengths": 0.024, "birefringence_at_589_nm": 0.026, "abbe_number": 47, "onset_of_direct_absorption_at_1_per_μm_eV": 5.29, "onset_above_band_gap_eV": 0.68, "onset_of_direct_absorption_at_10_per_μm_eV": 5.77, "direct_absorption_at_589_nm_per_μm": 0, "efficiency_of_an_ideal_solar_cell_0.5_μm_thick_by_direct_absorption_percent": 0.0}, "structure": {"cell": {"a": 10.64, "b": 6.498, "c": 5.102}, "sites": [["Li", "8d", 0.0881, 0.0001, 0.1718], ["Cd", "4c", 0.1607, 0.25, 0.6719], ["Si", "4c", 0.3423, 0.25, 0.1659], ["O", "4c", 0.1913, 0.25, 0.2403], ["O", "4c", 0.3553, 0.25, 0.8462], ["O", "8d", 0.0895, 0.5472, 0.7909]], "relaxed_in": "r²SCAN", "starting_structure": "a calculated one from the Materials Project"}, "ground_state": {"method": "r²SCAN", "program": "dft", "energy_above_hull_meV_per_atom": 0, "magnetic_order": "none"}, "notes_on_the_results": {"notes": ["Every transition is moved up by 1.15 eV, which makes the least direct gap 4.76 eV, as in HSE06. The band gap in HSE06 is 4.61 eV, and without phonons nothing is absorbed between the two.", "The transition across r²SCAN's least direct gap, at Γ, is forbidden or nearly so: its Kane energy 2|p|²/m is under 0.01 eV. The first transition at that point whose mean Kane energy is 1 eV or more lies 0.54 eV higher.", "Direct absorption that is under 1 per μm, but can still matter in a thick piece, begins at the least direct gap of 4.76 eV.", "Some polarisation reaches 1 per μm at 5.24 eV, and at 5.32 eV all of them do, a spread of 0.08 eV. By axis, it is first reached at 5.24 eV along a, 5.32 eV along b and 5.28 eV along c.", "Up to 12 eV, the mean ε₂, smoothed by 0.1 eV, has peaks of 2.8 at 7.3 eV and 2.9 at 10.2 eV.", "The onsets share the error of HSE06's gap. In our tests on crystals other than halides to which it gave 4 to 6 eV, HSE06 missed 14 measured band gaps by 0.4 eV on average, nearly always too narrow, and 28 edges of absorption by as much, either way."]}, "run_times": {"this_property": ["HSE06 single point with band energies (32 atoms, 18 k-points, bands at 7 k-points): 30 s on 16 vCPUs (AMD EPYC).", "r²SCAN single point with independent-particle optics (32 atoms, 48 k-points, 24-point k-mesh for the optics, 191 bands, k·p interpolation between the k-points): 92 s on 4 vCPUs (AMD EPYC).", "r²SCAN single point with independent-particle optics (32 atoms, 48 k-points, 1 k-point for the optics, 51 empty bands): 31 s on 4 vCPUs (AMD EPYC).", "Together these used 16 vCPU-minutes."]}}